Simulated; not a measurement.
{"formula": "C5H5AuClNO", "space_group": "P-1", "property": "spin–orbit splittings at the band edges", "method": {"name": "r²SCAN with spin–orbit coupling", "program": "dft", "known_error": "In our tests on 11 semiconductors with no atom heavier than tellurium, r²SCAN's split-off energies were typically 5% under the measured ones (in Carrier and Wei, arXiv:cond-mat/0403409), while its gaps are usually too narrow, and its spin splittings have had only one test against measurement (Sakano et al., arXiv:1205.3005)."}, "notes": ["The bands, and so the gap, were made self-consistent with spin–orbit coupling, with no atom moved.", "The crystal has an inversion, which with time reversal keeps every level twofold, so no band's spins are split.", "Coordinates of k are in the reciprocal axes of the conventional cell.", "The remaining notes are on the crystal's structure and ground state.", "In a crystal of molecules, the gap in r²SCAN+rVV10 was typically 35 to 45% narrower than by G₀W₀ in our tests."], "values": {"r²SCAN_gap_without_the_coupling_eV": 2.18, "r²SCAN_gap_with_the_coupling_eV": 2.1, "valence_top_at": "zone-boundary point k = (0.5, 0, 0)", "conduction_bottom_at": "near k = (0.23, 0, −0.06)", "valence_spin_splitting_meV": 0, "valence_spin_splitting_coefficient_α_eV_Å": 0, "conduction_spin_splitting_meV": 0, "conduction_spin_splitting_coefficient_α_eV_Å": 0}, "structure": {"cell": {"a": 8.597, "b": 9.28, "c": 9.455, "alpha": 81.38, "beta": 67.77, "gamma": 82.08}, "sites": [["N", "2i", 0.0431, 0.2351, 0.1808], ["N", "2i", 0.2809, 0.9175, 0.2053], ["H", "2i", 0.0058, 0.5857, 0.1807], ["H", "2i", 0.091, 0.3077, 0.2199], ["H", "2i", 0.1232, 0.1861, 0.087], ["H", "2i", 0.2196, 0.4478, 0.9308], ["H", "2i", 0.24, 0.4467, 0.443], ["H", "2i", 0.2615, 0.9943, 0.2781], ["H", "2i", 0.3973, 0.9091, 0.1215], ["H", "2i", 0.4466, 0.8272, 0.493], ["H", "2i", 0.5036, 0.5971, 0.8253], ["H", "2i", 0.5136, 0.6101, 0.3105], ["Au", "2i", 0.05, 0.1705, 0.599], ["Au", "2i", 0.2003, 0.9621, 0.7994], ["C", "2i", 0.1115, 0.8019, 0.745], ["C", "2i", 0.1324, 0.609, 0.1065], ["C", "2i", 0.1699, 0.8249, 0.2278], ["C", "2i", 0.2133, 0.7219, 0.6195], ["C", "2i", 0.2165, 0.7179, 0.1215], ["C", "2i", 0.2423, 0.5386, 0.9776], ["C", "2i", 0.2678, 0.5456, 0.4725], ["C", "2i", 0.3683, 0.741, 0.5058], ["C", "2i", 0.3866, 0.6091, 0.9219], ["C", "2i", 0.4025, 0.6279, 0.4111], ["O", "2i", 0.1517, 0.5998, 0.5989], ["O", "2i", 0.3744, 0.7166, 0.0074], ["Cl", "2i", 0.2998, 0.1784, 0.3853], ["Cl", "2i", 0.3137, 0.1453, 0.8625]], "relaxed_in": "r²SCAN+rVV10", "starting_structure": "a measured one from the Crystallography Open Database"}, "ground_state": {"method": "r²SCAN+rVV10", "program": "dft", "energy_above_hull_meV_per_atom": 332, "magnetic_order": "none"}, "notes_on_the_results": {"notes": ["Without the coupling, neither edge is a threefold level that lies clear of the other bands, so no split-off energy is given."]}, "run_times": {"this_property": ["r²SCAN single point, 2 runs (56 atoms): 15 s (64 k-points) and 17 s (18 k-points) on 16 vCPUs.", "r²SCAN single point with band energies, 3 runs (56 atoms, 18 k-points): from 23 s (bands at 39 k-points) to 51 s (bands at 69 k-points) on 16 vCPUs (Intel Xeon), summing to 1.7 min.", "r²SCAN+SOC single point with band energies (56 atoms, 18 k-points, with a search for the band edges over many further k-points): 46 s on 16 vCPUs (Intel Xeon).", "Together these used 48 vCPU-minutes."]}}